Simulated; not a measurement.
{"formula": "Tl3(SeO4)F", "space_group": "P-43m", "property": "spin–orbit splittings at the band edges", "method": {"name": "r²SCAN with spin–orbit coupling", "program": "dft", "known_error": "In our tests on 11 semiconductors with no atom heavier than tellurium, r²SCAN's split-off energies were typically 5% under the measured ones (in Carrier and Wei, arXiv:cond-mat/0403409), while its gaps are usually too narrow, and its spin splittings have had only one test against measurement (Sakano et al., arXiv:1205.3005)."}, "notes": ["The bands, and so the gap, were made self-consistent with spin–orbit coupling, with no atom moved.", "The remaining notes are on the crystal's structure and ground state.", "The gap in r²SCAN is typically 20 to 30% too narrow, by our tests.", "With spin–orbit coupling a gap in r²SCAN is usually too narrow, so it needn't be nearer the real one than the gap without."], "values": {"r²SCAN_gap_without_the_coupling_eV": 2.82, "r²SCAN_gap_with_the_coupling_eV": 2.67, "valence_top_at": "X", "conduction_bottom_at": "R", "valence_spin_splitting_meV": 0, "valence_spin_splitting_coefficient_α_eV_Å": "under 0.05", "conduction_spin_splitting_meV": 0, "conduction_spin_splitting_coefficient_α_eV_Å": "under 0.05"}, "structure": {"cell": {"a": 5.688}, "sites": [["Tl", "3c", 0, 0.5, 0.5], ["Se", "1a", 0, 0, 0], ["O", "4e", 0.1677, 0.1677, 0.1677], ["F", "1b", 0.5, 0.5, 0.5]], "relaxed_in": "r²SCAN", "starting_structure": "a calculated one, made by putting other elements into a structure from the Materials Project or the Crystallography Open Database and relaxing it with the learned potential PET-OMat"}, "ground_state": {"method": "r²SCAN", "program": "dft", "energy_above_hull_meV_per_atom": 30, "magnetic_order": "none"}, "notes_on_the_results": {"notes": ["Without the coupling, neither edge is a threefold level that lies clear of the other bands, so no split-off energy is given.", "Spins at the valence edge: the band's two branches lie within 1 meV of each other. Near X they have no splitting that is linear in k, or one with a coefficient under 0.05 eV Å. The fit gives about 0.006, which is too small to be resolved here.", "Spins at the conduction edge: the band's two branches lie within 1 meV of each other. Near R they have no splitting that is linear in k, or one with a coefficient under 0.05 eV Å."]}, "run_times": {"this_property": ["r²SCAN+SOC single point with band energies (9 atoms, 54 k-points, with a search for the band edges over many further k-points): 17 s on 16 vCPUs (Intel Xeon)."]}}